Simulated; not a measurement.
{"formula": "AgAuAl2Te4", "space_group": "I-42m", "property": "dielectric response", "method": {"name": "r²SCAN perturbation theory for the field, and r²SCAN+rVV10 finite displacements for the vibrations, at 0 K", "program": "dft", "known_error": "In our tests against measurements, in r²SCAN, electronic permittivities over 5, in transition metals' compounds, were typically 16% too high (12 crystals), and static ones under 20 in those compounds were 13% off (10, mostly measured at room temperature)."}, "notes": ["In our tests on crystals that have gaps under 1.5 eV and no Pb or Bi, the electronic permittivity was up to 40% off.", "The indices and the reflectance, at normal incidence, hold well below the gap and above the vibrations, and the polarisability is by Clausius and Mossotti's relation. A single permittivity is a mean over directions, and the single index and the reflectance follow from the mean electronic permittivity. The principal indices are listed lowest first, and the birefringence is their spread.", "Tensors have x along a and y in the plane of a and b, and a Born tensor is that of the atom at its site's listed position, with a row for each direction of the field.", "The listed frequencies are harmonic, at Γ and transverse, with each degenerate set given once. Stability away from Γ wasn't calculated.", "The static permittivity is for a cell that keeps its shape, so it leaves out any part from a piezoelectric strain.", "The values leave out spin–orbit coupling.", "The remaining notes are on the crystal's structure and ground state.", "r²SCAN+rVV10 puts Cu's and Ag's filled d levels too high, so such a compound's gap is typically 0.6 to 1.1 eV too narrow, and can close.", "With spin–orbit coupling a gap in r²SCAN+rVV10 is usually too narrow, so it needn't be nearer the real one than the gap without."], "caution": "Some of these results are doubtful; see the notes after them.", "values": {"static_permittivity": 11.3, "electronic_permittivity": 8.89, "ionic_permittivity": 2.46, "refractive_index": 2.98, "principal_refractive_indices": [2.947, 2.947, 3.049], "birefringence": 0.102, "reflectance_below_the_gap": 0.248, "electronic_polarisability_Å3_per_formula_unit": 41.4, "static_permittivity_tensor": [[11.5, 0, 0], [0, 11.5, 0], [0, 0, 11.1]], "electronic_permittivity_tensor": [[8.68, 0, 0], [0, 8.68, 0], [0, 0, 9.3]], "born_charges_e": [{"site": "Ag", "mean": 1.07, "tensor": [[1.03, 0, 0], [0, 1.03, 0], [0, 0, 1.14]]}, {"site": "Au", "mean": 1.41, "tensor": [[1.41, 0, 0], [0, 1.41, 0], [0, 0, 1.42]]}, {"site": "Al", "mean": 2.44, "tensor": [[2.63, 0.31, 0], [-0.31, 2.63, 0], [0, 0, 2.05]]}, {"site": "Te", "mean": -1.84, "tensor": [[-1.93, 0.68, 0.1], [0.68, -1.93, 0.1], [-0.13, -0.13, -1.66]]}], "infrared_active_frequencies_cm-1": [27, 30, 53, 110, 123, 136, 163, 274, 297, 339], "permittivity_that_each_adds": [0.4, 0.17, 0.01, 0.2, 0.1, 0.19, 0.01, 1.14, 0.01, 0.23], "other_optical_frequencies_cm-1": [81, 130, 136, 145, 270], "highest_polar_longitudinal_frequency_cm-1": 351}, "structure": {"cell": {"a": 6.105, "c": 12.846}, "sites": [["Ag", "2a", 0, 0, 0], ["Au", "2b", 0, 0, 0.5], ["Al", "4d", 0, 0.5, 0.25], ["Te", "8i", 0.2482, 0.2482, 0.3694]], "relaxed_in": "r²SCAN+rVV10", "starting_structure": "a calculated one from the Alexandria database"}, "ground_state": {"method": "r²SCAN+rVV10", "program": "dft", "energy_above_hull_meV_per_atom": 53, "magnetic_order": "none"}, "notes_on_the_results": {"notes": ["The least direct gap is only 0.78 eV in r²SCAN+rVV10, whose gaps are usually too narrow, so the electronic permittivity and the figures that grow with it may be too large. In our tests r²SCAN's ε∞ was 7% above measurement in GaAs, but 29% in Cu₂O, whose band edge has d states.", "Of the 2.46 that the ions add to the mean permittivity, 1.14 comes from the vibration at 274 cm⁻¹ (kinetic energy 82% Al and 18% Te), 0.40 from that at 27 cm⁻¹ (47% Te, 40% Au and 10% Al) and 0.23 from that at 339 cm⁻¹ (91% Al). The polar vibrations' mean frequency, weighted by what each adds and taken over inverse squares, is 55 cm⁻¹.", "The lowest optical vibration's kinetic energy is 47% Te, 40% Au and 10% Al, and the highest one's 91% Al."]}, "run_times": {"this_property": ["r²SCAN+rVV10 finite-difference Γ-point phonons with their ground state (8 atoms, 144 k-points): 1.9 min on 16 vCPUs (Intel Xeon).", "r²SCAN DFPT permittivity and Born charges with their ground state (8 atoms, 144 k-points, further k-points of its own for the field's response): 22 s on 16 vCPUs (AMD EPYC).", "Together these used 37 vCPU-minutes."]}}